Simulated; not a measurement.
{"formula": "BeNiGe2O6", "space_group": "C2/c", "property": "band gap", "method": {"name": "HSE06, without phonons or spin–orbit coupling", "program": "dft", "known_error": "In our tests on 44 magnetic insulators of 3d metals, HSE06 missed the measured gap, mostly an edge of absorption, by 0.7 eV on average, and was usually too wide."}, "notes": ["Whether the gap is direct is judged in the zone of the magnetic cell, which is twice as large as the crystal's primitive cell and folds its bands.", "Excitations within a partly filled d shell can absorb light far below this gap.", "The remaining notes are on the crystal's structure and ground state.", "r²SCAN+U can choose the wrong magnetic order, or give one to a crystal that really has none."], "caution": "The crystal's structure or ground state is in some doubt; see the notes after the results.", "structure": {"cell": {"a": 9.569, "b": 9.308, "c": 5.211, "beta": 111.2}, "sites": [["Be", "4e", 0, 0.1906, 0.25], ["Ni", "4e", 0, 0.8988, 0.25], ["Ge", "8f", 0.1873, 0.4075, 0.699], ["O", "8f", 0.1025, 0.2477, 0.5587], ["O", "8f", 0.1138, 0.0845, 0.1616], ["O", "8f", 0.1357, 0.4423, 0.9831]], "relaxed_in": "r²SCAN+U (U = 2.4 eV on Ni)", "starting_structure": "a calculated one from the Alexandria database"}, "values": {"band_gap_eV": 4.82, "gap_type": "direct", "least_direct_gap_eV": 4.82, "sizes_of_the_largest_moments_within_atomic_spheres_μB": {"Ni": 1.72}}, "ground_state": {"method": "r²SCAN+U", "program": "dft", "energy_above_hull_meV_per_atom": 66, "band_gap_eV": 3.69, "magnetic_order": "antiferromagnetic", "kind_of_order_is_decided_in_this_method": false}, "notes_on_the_results": {"notes": ["The remaining notes are on the crystal's structure and ground state.", "The magnetic order is undecided, since the lowest states are too close to rank with confidence.", "The gap depends on the order: in r²SCAN+U and on the same k-points, another state, with a net moment of 2.0 μB per formula unit, has a gap that is 0.08 eV narrower."]}, "run_times": {"this_property": ["HSE06 single point with band energies (40 atoms, 12 k-points, bands at 7 k-points, spin-polarised): 73 s on 16 vCPUs (Intel Xeon)."]}}